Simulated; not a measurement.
{"formula": "Gd2CuO4", "space_group": "I4/mmm", "property": "relaxed structure and ground state", "method": {"name": "r²SCAN+rVV10", "program": "dft", "in_general": "The crystal is relaxed with density functional theory in a plane-wave PAW code, using r²SCAN+rVV10, with spin. That is r²SCAN, a meta-GGA functional, with the nonlocal rVV10 term for dispersion forces. DFT starts from a learned potential's guess (PET-MAD or PET-OMat) where that lies near the starting structure, and from the starting structure too where the guess goes far. A few collinear magnetic orders are tried wherever a moment survives, and the relaxation keeps the starting symmetry unless such an order lowers it. All this is at 0 K, for perfectly ordered crystals, without zero-point energy, spin–orbit coupling or a Hubbard U."}, "structure": {"cell": {"a": 3.869, "c": 11.798}, "sites": [["Gd", "4e", 0, 0, 0.3503], ["Cu", "2a", 0, 0, 0], ["O", "4c", 0, 0.5, 0], ["O", "4d", 0, 0.5, 0.25]], "relaxed_in": "r²SCAN+rVV10", "starting_structure": "a calculated one from the Materials Project", "before_relaxation": {"space_group": "I4/mmm", "cell": {"a": 3.881, "c": 11.863}, "sites": [["Gd", "4e", 0, 0, 0.3501], ["Cu", "2a", 0, 0, 0], ["O", "4c", 0, 0.5, 0], ["O", "4d", 0, 0.5, 0.25]]}}, "values": {"volume_Å3_per_atom": 12.61, "density_g_per_cm3": 8.31, "formation_energy_eV_per_atom": -2.939, "cohesive_energy_eV_per_atom": 6.38, "band_gap_eV": 0.31, "least_direct_gap_eV": 0.96, "magnetic_order": "antiferromagnetic", "net_spin_moment_μB_per_formula_unit": 0.0, "largest_atomic_spin_moment_μB": 6.84}, "notes_on_the_results": {"notes": ["Relaxed Gd₂CuO₄: space group I4/mmm, 7 atoms in the primitive cell, 12.61 Å³ per atom, 8.31 g/cm³", "Neighbours: Gd has 8 O (4 at 2.27 and 4 at 2.62 Å) [GdO₈ cube]. Cu has 4 O at 1.93 Å [CuO₄ square]. O1 has 2 Cu at 1.93 Å (180° apart) and 4 Gd at 2.62 Å. O2 has 4 Gd at 2.27 Å. The shortest Gd–Cu distance is 3.26 Å, Gd–Gd 3.53 Å and Cu–Cu 3.87 Å.", "Formation energy: −2.939 eV per atom, from ferromagnetic hcp Gd (space group P6_3/mmc), fcc Cu (space group Fm-3m) and O₂ molecules.", "Magnetism: antiferromagnetic, with no net moment. Spins are parallel out to 3.53 Å, and opposed in half of the Gd–Gd pairs at 3.62 Å and in all at 3.87 Å. The spins form alternating (110) layers, 2.7 Å apart. The pairs of Cu spins that O bridges at over 140° are Cu–O–Cu at 3.87 Å (180°), all opposed. The moments within atomic spheres, whose radii are about 0.4 of each atom's shortest bond and so grow with it, are Gd ±6.84, Cu ±0.48 μB.", "This is the lowest state found from nine collinear starts. On the structure relaxed from parallel spins, rougher runs with fewer k-points give the states these energies in meV per Gd, by the share of pairs that are opposed: this order (all of Cu–Cu at 3.87 Å, half at 6.51 Å, none of Gd–Gd at 3.54 Å, half at 3.62 Å and all of Cu–Gd at 4.14 Å), −30; all of Cu–Cu at 3.87 Å, half at 6.51 Å, none of Gd–Gd at 3.54 Å, half at 3.62 Å and none of Cu–Gd at 4.14 Å, −30; all of Gd–Gd at 3.54 Å and all at 3.62 Å (0.1 μB on Cu), −4.8; parallel (0.1 μB on Cu), 0. With each relaxed and with the full k-points, this state lies 27 meV per Gd below parallel spins. The list leaves out further states, from −4.4 up. In the list, the states at −4.8 and 0 are metals.", "Band gap (r²SCAN+rVV10): 0.31 eV, indirect. The least direct gap is 0.96 eV. That is in the zone of the magnetic cell, which is twice as large as the crystal's primitive cell and folds its bands."]}, "run_times": {"this_calculation": ["r²SCAN+rVV10 single point, 11 runs (spin-polarised): from 20 s (7 atoms, 100 k-points) to 93 s (7 atoms, 972 k-points) on 4 vCPUs (Intel Xeon), summing to 8.3 min.", "r²SCAN+rVV10 single point, 4 runs (spin-polarised): from 17 s (14 atoms, 144 k-points, light settings) to 80 s (14 atoms, 600 k-points) on 16 vCPUs (AMD EPYC), summing to 2.6 min.", "r²SCAN+rVV10 relaxation, 2 runs (spin-polarised, 6 steps): 24 s (7 atoms, 400 k-points) and 2.3 min (14 atoms, 600 k-points) on 16 vCPUs (AMD EPYC).", "r²SCAN+rVV10 single point with band energies, 2 runs (14 atoms, 600 k-points, spin-polarised): 78 s (bands at 133 k-points) and 1.8 min (bands at 21 k-points) on 16 vCPUs (AMD EPYC).", "Together these used 2.8 vCPU-hours."]}}